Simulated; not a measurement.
{"formula": "MnReO4", "space_group": "P2/c", "property": "altermagnetism and spin splitting", "method": {"name": "r²SCAN+U (U = 1.7 eV on Mn)", "program": "dft", "known_error": "Its classing of a given order agreed with a second analysis for all 137 antiferromagnets in our tests, so it is as sure as the calculated order and structure."}, "notes": ["These values belong to the calculated collinear order, which may well not be the real one, and another order would have others.", "In the calculated order, spins are opposed in all of the Re–Re pairs at 3.17 Å and in none of the Mn–Mn pairs at 3.22 Å. The real crystal's pattern can be another.", "The values leave out spin–orbit coupling.", "The remaining notes are on the crystal's structure and ground state.", "The measured crystal that matches it was made under high pressure, and may be only metastable at normal pressure.", "The magnetic orders were compared without spin–orbit coupling, which is strong on Re, and can change which is lowest.", "r²SCAN+U can choose the wrong magnetic order, or give one to a crystal that really has none."], "caution": "The crystal's structure or ground state is in some doubt; see the notes after the results.", "structure": {"cell": {"a": 4.751, "b": 5.618, "c": 5.143, "beta": 93.07}, "sites": [["Mn", "2e", 0, 0.1719, 0.25], ["Re", "2f", 0.5, 0.6657, 0.25], ["O", "4g", 0.2385, 0.1338, 0.6096], ["O", "4g", 0.2934, 0.3891, 0.0647]], "relaxed_in": "r²SCAN+U (U = 1.7 eV on Mn)", "starting_structure": "a measured one from the Crystallography Open Database"}, "values": {"is_altermagnet": false, "largest_spin_moment_within_a_sphere_μB": 4.09}, "ground_state": {"method": "r²SCAN+U", "program": "dft", "energy_above_hull_meV_per_atom": 5, "magnetic_order": "antiferromagnetic"}, "notes_on_the_results": {"notes": ["It isn't an altermagnet, since a translation takes one spin's atoms to the other's, which makes the two spins' bands the same at every k-point. None of the orders that were searched is one.", "The remaining notes are on the crystal's structure and ground state.", "In its magnetic order, a distortion strains the crystal by up to 1.9% and shifts atoms by up to 0.08 Å, which is averaged out in the structure that is given.", "The crystal has moments on Re, which has no U, and in our tests on such compounds the gap in r²SCAN+U was typically a third of HSE06's."]}}